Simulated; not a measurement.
{"material": "AuCu on H-terminated diamond(001)", "family": "contacts to diamond", "design": {"semiconductor": "diamond", "face": "(001)", "contact": "AuCu", "termination": "H"}, "name": "AuCu on H-terminated diamond(001)", "semiconductor": "diamond", "semiconductor_face": "(001)", "contact": "AuCu", "contact_structure": "relaxed from COD 9004223", "contact_space_group": "P4/mmm", "spin": "none, so any magnetic order is left out", "terminating_element": "H", "segregated_element": null, "method": "Periodic cells of alternating semiconductor and contact, each with two interfaces and its own orientation of the contact, which takes the strain. The learned potential PET-MAD chose each cell's endings and arrangement. Our DFT code then relaxed all but the semiconductor's middle in r²SCAN (PAW, 480 eV). A barrier joins r²SCAN's Fermi level to the bulk's HSE06 band edges through the electrostatic potential in that middle, with spin–orbit coupling in the valence edge. It and the interface energy are means of the cell's two interfaces. The interface energy is against the bulk semiconductor and the strained contact, whose strain energy is the learned potential's, at the chemical potentials given, which are in the middle of any range that is left free, and against the pure element for any added atoms. That with no reservoir has each cell at the potentials that favour it least, of those that the two crystals allow. A relaxation has settled once its forces are under 0.12 eV/Å and the next step promises under 0.03 eV, or once they are under 0.35 eV/Å and two steps have gained under 0.03 eV.", "check_against_measurements": {"summary": "This method failed its comparison with measurements on such contacts. Against published hole barriers of 38 contacts on bare or terminated diamond, it was 0.62 eV off (root mean square), and 0.31 eV too high on average. The difference between two contacts or terminations was 0.66 eV off, which ties with the 0.67 eV of predicting none. Compounds and interface energies are unchecked. That comparison came before terminated faces were made to keep their order, and a rerun of most of those cases was no better. The calculated gap is 5.30 eV, against a measured 5.47 (as quoted by Baumann and Nemanich, Journal of Applied Physics 83, 2072, 1998). So these values are this method's, and aren't known to be a real contact's.", "properties": {}}, "notes": ["with one cell, the barrier is that of the arrangement found, and another search could give a different one", "every interface is clean and at 0 K; the search lets the outer 3 to 4 Å of each crystal mix, which for a reactive metal can take up most or all of the contact, as that may be only 11 Å thick", "the search is short and can miss the lowest arrangement, and the barriers have no image lowering or band bending", "the k-mesh is shifted to leave out the zone's centre, so states at a band's very edge aren't sampled; a negative barrier means that the Fermi level lies in the band, and its size is rough", "VASP supplied the band edges' small steps from the k-mesh to the true extrema, and the spin–orbit shift", "each face has one terminating atom for each of its outer atoms, and the search favoured arrangements that keep that layer on it under the contact"], "caution": "Some of these results are doubtful; see the notes after them.", "electron_barrier_eV": 4.96, "hole_barrier_eV": 0.34, "hse06_band_gap_eV": 5.3, "interface_energy_J_per_m2": 1.01, "interface_energy_with_no_reservoir_J_per_m2": 1.05, "values_are": "means over the cells", "cells_without_a_result": 0, "barrier_standard_error_eV": 0.14, "barrier_standard_error_is": "from the 0.14 eV by which such a contact's cells usually scatter", "chemical_potentials_against_the_elements_eV": {"C": 0.0, "Au": -0.06, "Cu": -0.06}, "cells": [{"contact_face": "(100)", "contact_strains_percent": [1.3, -6.8], "area_angstrom2": 38.0, "formula": "C120H12Au20Cu16", "electron_barrier_eV": 4.96, "hole_barrier_eV": 0.34, "interface_energy_J_per_m2": 1.01, "k_mesh": [6, 4, 1], "largest_force_eV_per_angstrom": 0.277, "relaxation_settled": true, "thickest_mixed_layer_angstrom": 0.0, "contact_atoms": 36, "contact_atoms_over_3.6_angstrom_from_the_semiconductors": 36, "structure_from_the_learned_potential": {"lattice_angstrom": [[2.518, 5.035, 0.0], [-5.035, 5.035, 0.0], [-0.971, 3.674, 36.604]], "species": ["Au", "Au", "Au", "Au", "Cu", "Cu", "Cu", "Cu", "Au", "Au", "Au", "Au", "H", "H", "H", "H", "H", "H", "C", "C", "C", "C", "C", "C", "C", "C", "C", "C", "C", "C", "C", "C", "C", "C", "C", "C", "C", "C", "C", "C", "C", "C", "C", "C", "C", "C", "C", "C", "C", "C", "C", "C", "C", "C", "C", "C", "C", "C", "C", "C", "C", "C", "C", "C", "C", "C", "C", "C", "C", "C", "C", "C", "C", "C", "C", "C", "C", "C", "C", "C", "C", "C", "C", "C", "C", "C", "C", "C", "C", "C", "C", "C", "C", "C", "C", "C", "C", "C", "C", "C", "C", "C", "C", "C", "C", "C", "C", "C", "C", "C", "C", "C", "C", "C", "C", "C", "C", "C", "C", "C", "C", "C", "C", "C", "C", "C", "C", "C", "C", "C", "C", "C", "C", "C", "C", "C", "C", "C", "H", "H", "H", "H", "H", "H", "Au", "Au", "Au", "Au", "Cu", "Cu", "Cu", "Cu", "Au", "Au", "Au", "Au", "Cu", "Cu", "Cu", "Cu", "Au", "Au", "Au", "Au", "Cu", "Cu", "Cu", "Cu"], "cartesian_positions_angstrom": [[-0.883, 6.649, -14.778], [-4.945, 5.175, -14.778], [-2.147, 4.134, -14.778], [-3.68, 7.689, -14.777], [0.23, 4.644, -13.459], [-1.025, 2.14, -13.459], [-1.664, 8.431, -12.928], [-2.92, 5.915, -12.925], [-0.518, 6.433, -11.751], [-1.788, 3.918, -11.737], [-5.317, 5.395, -11.741], [-4.057, 7.908, -11.73], [-1.262, 2.535, -8.939], [-3.78, 5.016, -8.941], [-1.26, 7.58, -8.942], [1.261, 5.013, -8.942], [-1.265, 5.021, -8.938], [1.256, 2.539, -8.938], [-1.264, 2.966, -7.935], [-3.78, 4.582, -7.938], [-1.262, 8.004, -7.934], [1.256, 4.583, -7.936], [-1.264, 4.583, -7.937], [1.255, 2.969, -7.933], [-2.523, 2.612, -7.124], [-2.52, 9.976, -7.126], [-0.006, 2.615, -7.127], [-0.004, 4.944, -7.127], [-2.523, 4.941, -7.125], [-2.52, 7.649, -7.125], [-0.006, 6.295, -6.314], [-0.007, 1.26, -6.318], [-2.521, 6.295, -6.317], [-2.516, 8.813, -6.138], [-0.003, 3.779, -6.141], [-2.52, 3.776, -6.139], [-3.781, 6.292, -5.391], [1.255, 6.295, -5.39], [-1.265, 6.29, -5.386], [-1.26, 3.773, -5.292], [-1.259, 8.809, -5.289], [1.255, 3.777, -5.295], [-3.777, 5.045, -4.449], [-3.775, 7.543, -4.452], [-1.26, 2.507, -4.448], [-1.26, 7.54, -4.448], [1.259, 5.045, -4.452], [-1.257, 5.04, -4.448], [0.0, 0.0, -3.561], [0.0, 2.518, -3.561], [0.0, 5.036, -3.561], [0.0, 7.553, -3.561], [-2.518, 5.036, -3.561], [-2.518, 7.553, -3.561], [0.0, 1.259, -2.67], [0.0, 3.777, -2.67], [0.0, 6.294, -2.67], [-2.518, 3.777, -2.67], [-2.518, 6.294, -2.67], [-2.518, 8.812, -2.67], [-1.259, 8.812, -1.78], [-3.777, 6.294, -1.78], [1.259, 3.777, -1.78], [-1.259, 1.259, -1.78], [-1.259, 3.777, -1.78], [-1.259, 6.294, -1.78], [-3.777, 5.036, -0.89], [-3.777, 7.553, -0.89], [1.259, 5.036, -0.89], [-1.259, 2.518, -0.89], [-1.259, 5.036, -0.89], [-1.259, 7.553, -0.89], [0.0, 7.553, 0.0], [-2.518, 5.036, 0.0], [-2.518, 7.553, 0.0], [0.0, 0.0, 0.0], [0.0, 2.518, 0.0], [0.0, 5.036, 0.0], [-2.518, 3.777, 0.89], [-2.518, 6.294, 0.89], [-2.518, 8.812, 0.89], [0.0, 1.259, 0.89], [0.0, 3.777, 0.89], [0.0, 6.294, 0.89], [-1.259, 1.259, 1.78], [-1.259, 3.777, 1.78], [-1.259, 6.294, 1.78], [-1.259, 8.812, 1.78], [-3.777, 6.294, 1.78], [1.259, 3.777, 1.78], [-1.259, 2.518, 2.67], [-1.259, 5.036, 2.67], [-1.259, 7.553, 2.67], [-3.777, 5.036, 2.67], [-3.777, 7.553, 2.67], [1.259, 5.036, 2.67], [0.0, 0.0, 3.561], [0.0, 2.518, 3.561], [0.0, 5.036, 3.561], [-2.518, 2.518, 3.561], [-2.518, 5.036, 3.561], [-2.518, 7.553, 3.561], [-2.521, 8.797, 4.45], [-0.003, 3.761, 4.448], [-2.518, 3.764, 4.448], [-0.004, 1.272, 4.446], [-2.519, 6.308, 4.45], [-0.001, 6.31, 4.449], [1.255, 3.763, 5.335], [-1.261, 1.271, 5.338], [-1.259, 8.8, 5.336], [-1.261, 3.765, 5.338], [-3.78, 6.308, 5.336], [-1.26, 6.311, 5.337], [1.255, 5.034, 6.178], [-3.785, 5.035, 6.174], [-1.263, 5.036, 6.176], [-1.263, 2.517, 6.281], [-3.782, 7.555, 6.278], [-1.26, 7.556, 6.279], [2.514, 5.034, 7.028], [-0.005, 5.037, 7.025], [-2.524, 5.034, 7.021], [-2.523, 2.516, 7.207], [-0.003, 2.52, 7.206], [-2.522, 7.549, 7.203], [0.001, 6.199, 8.014], [-0.007, 3.874, 8.013], [-0.001, 1.164, 8.013], [-2.52, 6.196, 8.009], [-2.526, 8.904, 8.011], [-2.524, 3.874, 8.013], [1.259, 5.843, 8.822], [-3.785, 4.226, 8.82], [-3.777, 5.837, 8.821], [-1.262, 5.843, 8.823], [1.253, 4.231, 8.826], [-1.267, 4.228, 8.826], [1.261, 6.275, 9.827], [-3.777, 3.8, 9.826], [-3.777, 6.273, 9.824], [-1.257, 6.284, 9.823], [1.257, 3.797, 9.829], [-1.271, 3.792, 9.831], [-1.25, 4.034, 12.622], [0.01, 6.555, 12.635], [-4.009, 5.078, 12.631], [-2.745, 7.595, 12.646], [-0.11, 2.039, 13.815], [1.146, 4.556, 13.818], [-1.992, 5.806, 14.354], [-0.731, 8.335, 14.355], [-0.87, 3.813, 15.67], [-3.111, 7.809, 15.67], [-4.374, 5.293, 15.669], [0.383, 6.333, 15.671], [-0.736, 8.33, 16.978], [-1.996, 5.809, 16.978], [-0.106, 2.034, 17.439], [1.153, 4.552, 17.438], [0.044, 6.54, 18.746], [-1.215, 4.022, 18.748], [-4.033, 5.08, 18.749], [-2.774, 7.598, 18.747], [-0.737, 8.326, 20.516], [-1.995, 5.812, 20.516], [-0.108, 2.032, 20.058], [1.151, 4.55, 20.056]]}, "structure_relaxed_in_r2scan": {"lattice_angstrom": [[2.518, 5.035, 0.0], [-5.035, 5.035, 0.0], [-0.96, 3.69, 36.492]], "species": ["Au", "Au", "Au", "Au", "Cu", "Cu", "Cu", "Cu", "Au", "Au", "Au", "Au", "H", "H", "H", "H", "H", "H", "C", "C", "C", "C", "C", "C", "C", "C", "C", "C", "C", "C", "C", "C", "C", "C", "C", "C", "C", "C", "C", "C", "C", "C", "C", "C", "C", "C", "C", "C", "C", "C", "C", "C", "C", "C", "C", "C", "C", "C", "C", "C", "C", "C", "C", "C", "C", "C", "C", "C", "C", "C", "C", "C", "C", "C", "C", "C", "C", "C", "C", "C", "C", "C", "C", "C", "C", "C", "C", "C", "C", "C", "C", "C", "C", "C", "C", "C", "C", "C", "C", "C", "C", "C", "C", "C", "C", "C", "C", "C", "C", "C", "C", "C", "C", "C", "C", "C", "C", "C", "C", "C", "C", "C", "C", "C", "C", "C", "C", "C", "C", "C", "C", "C", "C", "C", "C", "C", "C", "C", "H", "H", "H", "H", "H", "H", "Au", "Au", "Au", "Au", "Cu", "Cu", "Cu", "Cu", "Au", "Au", "Au", "Au", "Cu", "Cu", "Cu", "Cu", "Au", "Au", "Au", "Au", "Cu", "Cu", "Cu", "Cu"], "cartesian_positions_angstrom": [[-0.903, 6.623, -14.746], [-4.941, 5.17, -14.747], [-2.163, 4.106, -14.746], [-3.681, 7.688, -14.746], [0.225, 4.636, -13.435], [-1.032, 2.121, -13.436], [-1.666, 8.415, -12.915], [-2.924, 5.897, -12.916], [-0.528, 6.424, -11.719], [-1.788, 3.906, -11.723], [-5.32, 5.37, -11.717], [-4.061, 7.886, -11.718], [-1.255, 2.536, -8.956], [-3.771, 5.016, -8.961], [-1.261, 7.574, -8.96], [1.261, 5.019, -8.957], [-1.26, 5.014, -8.96], [1.26, 2.544, -8.96], [-1.256, 2.966, -7.949], [-3.772, 4.59, -7.952], [-1.256, 8.001, -7.95], [1.261, 4.594, -7.947], [-1.255, 4.592, -7.949], [1.264, 2.972, -7.95], [-2.515, 2.606, -7.136], [-2.513, 9.979, -7.139], [0.007, 2.609, -7.137], [0.004, 4.946, -7.135], [-2.515, 4.944, -7.137], [-2.516, 7.641, -7.137], [0.007, 6.293, -6.324], [0.007, 1.258, -6.325], [-2.515, 6.292, -6.322], [-2.517, 8.812, -6.149], [0.001, 3.778, -6.146], [-2.516, 3.775, -6.147], [-3.772, 6.294, -5.392], [1.265, 6.293, -5.397], [-1.252, 6.296, -5.401], [-1.258, 3.777, -5.296], [-1.258, 8.812, -5.299], [1.26, 3.775, -5.297], [-3.776, 5.043, -4.454], [-3.778, 7.544, -4.452], [-1.259, 2.507, -4.455], [-1.259, 7.542, -4.456], [1.26, 5.044, -4.455], [-1.259, 5.048, -4.456], [0.0, 0.0, -3.561], [0.0, 2.518, -3.561], [0.0, 5.036, -3.561], [0.0, 7.553, -3.561], [-2.518, 5.036, -3.561], [-2.518, 7.553, -3.561], [0.0, 1.259, -2.67], [0.0, 3.777, -2.67], [0.0, 6.294, -2.67], [-2.518, 3.777, -2.67], [-2.518, 6.294, -2.67], [-2.518, 8.812, -2.67], [-1.259, 8.812, -1.78], [-3.777, 6.294, -1.78], [1.259, 3.777, -1.78], [-1.259, 1.259, -1.78], [-1.259, 3.777, -1.78], [-1.259, 6.294, -1.78], [-3.777, 5.036, -0.89], [-3.777, 7.553, -0.89], [1.259, 5.036, -0.89], [-1.259, 2.518, -0.89], [-1.259, 5.036, -0.89], [-1.259, 7.553, -0.89], [0.0, 7.553, 0.0], [-2.518, 5.036, 0.0], [-2.518, 7.553, 0.0], [0.0, 0.0, 0.0], [0.0, 2.518, 0.0], [0.0, 5.036, 0.0], [-2.518, 3.777, 0.89], [-2.518, 6.294, 0.89], [-2.518, 8.812, 0.89], [0.0, 1.259, 0.89], [0.0, 3.777, 0.89], [0.0, 6.294, 0.89], [-1.259, 1.259, 1.78], [-1.259, 3.777, 1.78], [-1.259, 6.294, 1.78], [-1.259, 8.812, 1.78], [-3.777, 6.294, 1.78], [1.259, 3.777, 1.78], [-1.259, 2.518, 2.67], [-1.259, 5.036, 2.67], [-1.259, 7.553, 2.67], [-3.777, 5.036, 2.67], [-3.777, 7.553, 2.67], [1.259, 5.036, 2.67], [0.0, 0.0, 3.561], [0.0, 2.518, 3.561], [0.0, 5.036, 3.561], [-2.518, 2.518, 3.561], [-2.518, 5.036, 3.561], [-2.518, 7.553, 3.561], [-2.514, 8.798, 4.453], [0.004, 3.763, 4.452], [-2.514, 3.763, 4.452], [0.002, 1.272, 4.454], [-2.52, 6.309, 4.456], [-0.002, 6.31, 4.453], [1.262, 3.76, 5.341], [-1.259, 1.277, 5.34], [-1.255, 8.798, 5.342], [-1.254, 3.765, 5.342], [-3.777, 6.308, 5.344], [-1.259, 6.308, 5.342], [1.262, 5.036, 6.178], [-3.769, 5.036, 6.182], [-1.251, 5.037, 6.183], [-1.255, 2.52, 6.291], [-3.77, 7.552, 6.288], [-1.251, 7.554, 6.287], [2.523, 5.039, 7.032], [0.007, 5.035, 7.039], [-2.51, 5.038, 7.035], [-2.514, 2.517, 7.22], [0.007, 2.52, 7.216], [-2.51, 7.556, 7.215], [0.002, 6.204, 8.028], [0.006, 3.867, 8.028], [0.003, 1.17, 8.024], [-2.514, 6.206, 8.025], [-2.506, 8.907, 8.024], [-2.511, 3.869, 8.021], [1.263, 5.85, 8.839], [-3.766, 4.227, 8.836], [-3.774, 5.848, 8.832], [-1.256, 5.85, 8.84], [1.268, 4.227, 8.833], [-1.255, 4.227, 8.835], [1.261, 6.279, 9.847], [-3.772, 3.8, 9.844], [-3.775, 6.266, 9.844], [-1.26, 6.28, 9.848], [1.266, 3.808, 9.845], [-1.252, 3.8, 9.845], [-1.243, 4.024, 12.624], [0.015, 6.543, 12.622], [-4.005, 5.079, 12.631], [-2.746, 7.597, 12.628], [-0.108, 2.034, 13.823], [1.151, 4.552, 13.822], [-1.992, 5.81, 14.344], [-0.732, 8.328, 14.344], [-0.864, 3.824, 15.656], [-3.122, 7.796, 15.655], [-4.381, 5.279, 15.655], [0.394, 6.342, 15.656], [-0.735, 8.328, 16.941], [-1.994, 5.81, 16.942], [-0.105, 2.034, 17.392], [1.154, 4.551, 17.393], [0.035, 6.526, 18.701], [-1.223, 4.008, 18.701], [-4.023, 5.094, 18.701], [-2.764, 7.612, 18.702], [-0.735, 8.328, 20.461], [-1.994, 5.81, 20.461], [-0.106, 2.033, 20.01], [1.153, 4.551, 20.01]]}}], "notes_on_the_results": {"notes": ["at hole barriers under 0.59 eV the Fermi level is inside r²SCAN's own valence band, whose holes may hold the barrier up"]}, "run_times": ["structure search with the learned potential PET-MAD (168 atoms): 1,226 s on 16 vCPUs (AMD EPYC).", "r²SCAN relaxation in our DFT code (168 atoms): 290 s on 16 vCPUs (AMD EPYC).", "r²SCAN single point in our DFT code (168 atoms): 504 s on 16 vCPUs (AMD EPYC)."]}